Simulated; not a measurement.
{"formula": "Ba2CeUO6", "space_group": "I4/m", "property": "relaxed structure and formation energy", "method": {"name": "r²SCAN+U (U = 1 eV on Ce and 1 eV on uranium)", "program": "dft", "known_error": "On oxides and halides of Ce and uranium in our tests, it missed measured formation enthalpies by 0.04 eV per atom on average."}, "notes": ["A learned potential took the relaxation's first steps, and DFT finished it. No distortion of lower symmetry was looked for, except any that an order of spins or orbitals brings, so the crystal may be unstable against one.", "The values with spin–orbit coupling rest on a further run, with no atom moved and the spins started along c. All the others leave it out.", "The hull is built from a list of measured and predicted phases of these elements, in the same method. Most of those were relaxed by a learned potential and then loosely by DFT, which in a few left the potential's cell as it was.", "The energies of the metals with a U, and of O₂, F₂ and Cl₂, each have a shift that is fitted to measured formation enthalpies.", "A label such as O1 counts that element's sites, in the structure's order.", "The formation energy is relative to bcc Ba, Ce's fitted energy, uranium's fitted energy and O₂'s fitted energy.", "The moments on uranium are the spins alone, without the orbital moment, which opposes the spin and is usually as large or larger. The real moments on uranium, and their order, may be quite different, or they may vanish.", "Uranium has no stable isotope, so this crystal is radioactive.", "The electrons with a U may settle in several states, and this is the lowest that a search found in this cell. The moment on Ce is the spin alone, without the orbital moment, which opposes the spin and is usually larger.", "The formation energy isn't corrected for spin–orbit coupling.", "In our tests on UO₂, CeO₂ and CeF₃, the gap in r²SCAN+U was about 1 to 3 eV too narrow (against the measured gaps in Chen and Kaltsoyannis, J. Phys. Chem. C 126, 11426, 2022; Lukens et al., Chemical Science, 2023; and Itoh et al., Journal of Luminescence, 2009).", "With spin–orbit coupling a gap in r²SCAN+U is usually too narrow, so it needn't be nearer the real one than the gap without.", "r²SCAN+U can choose the wrong magnetic order, or give one to a crystal that really has none."], "values": {"formation_energy_eV_per_atom": -3.538, "energy_above_hull_meV_per_atom": 7, "band_gap_eV": 1.07, "gap_is_direct": false, "least_direct_gap_eV": 1.19, "density_g_per_cm3": 7.14, "volume_Å3_per_atom": 17.41, "magnetic_order": "ferrimagnetic", "kind_of_order_is_decided_in_this_method": true, "net_moment_μB_per_formula_unit": 0.0, "band_gap_with_spin_orbit_eV": 0.95, "dimensions_of_bonding": 3, "is_polar": false, "nearest_neighbours_Å": {"U–O": 2.16, "Ce–O": 2.35, "Ba–O": 2.79}, "neighbours": {"Ba": "12 O (4 at 2.79, 4 at 3.11 and 4 at 3.56 Å) [distorted BaO₁₂ cuboctahedron]", "Ce": "6 O (2 at 2.35 and 4 at 2.38 Å) [CeO₆ octahedron]", "U": "6 O at 2.16 Å [UO₆ octahedron]", "O1": "1 U at 2.16 Å, 1 Ce at 2.35 Å and 4 Ba at 3.11 Å", "O2": "1 U at 2.16 Å, 1 Ce at 2.38 Å and 4 Ba (2 at 2.79 and 2 at 3.56 Å)"}, "shortest_distances_of_other_pairs_Å": {"Ba–Ce": 3.84, "Ba–U": 3.84}, "lowest_mixture_of_other_formulas": [{"formula": "Ba17U11O42", "space_group": "P-1", "share_of_atoms": 0.603, "formation_energy_eV_per_atom": -3.412, "structure_is_from": "the Materials Project"}, {"formula": "BaCeO3", "space_group": "Pnma", "share_of_atoms": 0.19, "formation_energy_eV_per_atom": -3.486, "structure_is_from": "the Materials Project"}, {"formula": "BaCe2O4", "space_group": "Pnma", "share_of_atoms": 0.109, "formation_energy_eV_per_atom": -3.552, "structure_is_from": "the Materials Project"}, {"formula": "Ce6UO12", "space_group": "R-3", "share_of_atoms": 0.098, "formation_energy_eV_per_atom": -3.847, "structure_is_by_analogy": true}], "energy_above_that_mixture_meV_per_atom": -54}, "structure": {"cell": {"a": 6.216, "c": 9.013}, "sites": [["Ba", "4d", 0, 0.5, 0.25], ["Ce", "2a", 0, 0, 0], ["U", "2b", 0, 0, 0.5], ["O", "4e", 0, 0, 0.2607], ["O", "8h", 0.1987, 0.3268, 0]], "relaxed_in": "r²SCAN+U (U = 1 eV on Ce and 1 eV on uranium)", "before_relaxation": {"source": "a calculated one from the Alexandria database", "space_group": "I4/m", "cell": {"a": 6.246, "c": 9.025}, "sites": [["Ba", "4d", 0, 0.5, 0.25], ["Ce", "2a", 0, 0, 0], ["U", "2b", 0, 0, 0.5], ["O", "4e", 0, 0, 0.258], ["O", "8h", 0.2008, 0.3179, 0]]}}, "notes_on_the_results": {"notes": ["Through its 12 O, Ba shares faces with 6 Ba, 4 Ce and 4 U, and corners with 12 Ba. Through its 6 O, Ce shares faces with 8 Ba, and corners with 6 U. Through its 6 O, U shares faces with 8 Ba, and corners with 6 Ce.", "The crystal lies 7 meV per atom above another structure of this formula, one built by analogy with a form of Ba₂GdMoO₆, in space group P-1. That structure has a formation energy of −3.545 eV per atom and 17.4 Å³ per atom, and is listed with 10 atoms in its primitive cell. On its own mesh of k-points, that structure's gap is 1.1 eV in r²SCAN+U (a full calculation may find another magnetic order, and a gap that differs by about 1 eV).", "Occupations of the f shells' natural orbitals, out of 1 for each spin, with U = 1 eV on Ce and 1 eV on uranium: Ce, majority 0.99, 0.04 × 3, 0.01 × 3 and minority 0.03 × 3, 0.01 × 3, 0.00; U, majority 1.00, 0.23 × 3, 0.08 × 3 and minority 0.18 × 3, 0.08 × 3, 0.00. These 5f orbitals are found without spin–orbit coupling, which would mix them, so the real states are combinations of them.", "The band gap runs from the top of the valence bands at Γ in the spin of the positive moments to the bottom of the conduction bands at the zone-boundary point k = (0.5, 0, 0.5) in the other. The least direct gap within one spin lies at the zone-boundary point k = (0.5, 0, 0.5). Here k is in the reciprocal axes of the conventional cell."]}, "run_times": {"relaxation_and_ground_state": ["The learned potential PET-OMat, first guess at the structure, which DFT may not use (10 atoms): 8 s on 4 vCPUs (Intel Xeon).", "r²SCAN+U single point, 13 runs: from 7 s (10 atoms, 3×3×3 k-mesh, spin-polarised, light settings) to 1.8 min (20 atoms, 32 k-points, spin-polarised, light settings) on 4 vCPUs (Intel Xeon), summing to 11 min.", "r²SCAN+U single point, 2 runs (20 atoms, spin-polarised): 67 s (32 k-points, light settings) and 92 s (108 k-points) on 16 vCPUs (Intel Xeon).", "r²SCAN+U search for the lowest filling of the orbitals, 2 runs (10 atoms, 16 k-points, spin-polarised, light settings): 13 to 57 s each on 4 vCPUs (Intel Xeon).", "r²SCAN+U relaxation (10 atoms, 5×5×5 k-mesh, spin-polarised, 6 steps): 2.6 min on 16 vCPUs (Intel Xeon).", "r²SCAN+U single point with band energies, 3 runs (10 atoms, 6×6×6 k-mesh, spin-polarised): from 10 s (bands at 30 k-points) to 29 s (bands at 63 k-points) on 16 vCPUs, summing to 59 s.", "r²SCAN+U single point with band energies (10 atoms, 4×4×4 k-mesh, bands at 13 k-points, spin-polarised): 55 s on 4 vCPUs (Intel Xeon).", "r²SCAN+U+SOC single point with band energies, 2 runs (10 atoms, 4×4×4 k-mesh): 24 s (bands at 13 k-points) and 3.0 min (with a search for the band edges over many further k-points) on 16 vCPUs.", "Together these used 3.5 vCPU-hours."]}}